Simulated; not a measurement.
{"material": "amorphous La₅₄Hf₄₆ oxynitride with 33% N", "family": "amorphous high-κ oxides", "design": {"base": "La", "second": "Hf", "second_percent": 46, "third": null, "third_percent": 0, "fourth": null, "fourth_percent": 0, "nitrogen": 33}, "nominal_atomic_percent": {"Hf": 18.51, "La": 21.73, "N": 19.72, "O": 40.04}, "method": "The learned potential PET-MAD-S 1.6 cooled 6 melts of about 102 atoms (starting temperature 4500 K) at 98 to 99 K/ps, with its pressure corrected to DFT's, to 45% of their starting temperature, and then to 300 K in a few ps. r²SCAN+rVV10 then relaxed each glass's atoms and volume at 0 K. Springs kept the hot anions from pairing. So fast a quench leaves more disorder than a real glass has, and the composition may really crystallise or unmix. VASP then calculated the cells in r²SCAN+rVV10 at one k-point, without spin. A learned potential proposes how the ions follow a strain or a field, and directions in which it slides are pinned. That can leave one cell's modulus a fifth too high. The moduli are Voigt's averages, an upper bound. Neighbours are counted within 1.32 times the cation's usual distance to its three nearest anions, and their means are over the cations. The mean bond length averages each kind of bond's median. The formation energy is from the elements' crystals and molecules, with no correction. The electrons' responses are plain r²SCAN's. The spectrum is of independent electrons on a finer mesh, with the empty bands raised by HSE06's shift. Tauc's line is fitted where α is 30,000 to 200,000 per cm, and no gap is given where it ends well below the cells' lowest transitions. The index is at 633 nm, from ε∞ in a finite field, with that spectrum's dispersion.", "check_against_measurements": {"summary": "Against measurements on dense films and bulk glasses of oxides and oxynitrides, this method's mean error, and its root-mean-square error in a change, were: density 1% low and 5% (45 cases); Young's modulus 18% low and 21% (29 cases); index 1% high and 3% (34 cases); dielectric constant κ 3% low and 37% (76 cases); Tauc gap 13% low and 23% (31 cases, and 1 with no value). Over amorphous materials of all sorts, they were 1% high and 2% for 50 bond lengths, and 1% high and 13% for 53 coordination numbers. No formation energy or thermal conductivity was compared.", "properties": {"density": {"bar": "met", "least_change_taken_as_resolved": "12%"}, "Young's modulus": {"bar": "missed, with an error in a change of 21% (23% among films), against a bar of 11% and 64% for predicting no change", "least_change_taken_as_resolved": "26%"}, "refractive index": {"bar": "missed, with an error in a change of 4.1% among films, against a bar of 3.5% and 19% for predicting no change", "least_change_taken_as_resolved": "7%"}, "dielectric constant κ": {"bar": "missed, with an error in a change of 37% (45% among films), against a bar of 15% and 90% for predicting no change", "least_change_taken_as_resolved": "57%"}, "Tauc gap": {"bar": "missed, with an error in a change of 23%, against a bar of 9% and 39% for predicting no change", "least_change_taken_as_resolved": "26%"}, "mean bond length": {"bar": "missed, with an error in a change of 2.7% among films, against a bar of 2% and 22% for predicting no change", "least_change_taken_as_resolved": "4%"}, "mean coordination number": {"bar": "missed, with an error in a change of 13% (15% among films), against a bar of 10% and 69% for predicting no change", "least_change_taken_as_resolved": "17%"}}}, "known_limit": "In the comparison with measurements, five of nine films with much La or Zr had a calculated κ of 1.6 to 1.8 times the measured one, though two of LaLuO₃ had a third too little. So a rise in κ that comes from adding either may not be real.", "density_g_per_cm3": {"mean": 7.569, "standard_error": 0.038, "cells": 6}, "youngs_modulus_gpa": {"mean": 98.556, "standard_error": 2.625, "cells": 6}, "refractive_index": {"mean": 2.28, "standard_error": 0.005, "cells": 4}, "static_dielectric_constant": {"mean": 22.925, "standard_error": 0.597, "cells": 4}, "tauc_gap_ev": {"mean": 3.283, "standard_error": 0.086, "cells": 4}, "mean_coordination": {"mean": 5.914, "standard_error": 0.049, "cells": 6}, "mean_bond_length_angstrom": {"mean": 2.335, "standard_error": 0.006, "cells": 6}, "formation_energy_ev_per_atom": {"mean": -3.006, "standard_error": 0.003, "cells": 6}, "neighbours": {"Hf": {"N": {"number": 2.522, "median_distance_angstrom": 2.112}, "O": {"number": 2.805, "median_distance_angstrom": 2.096}}, "La": {"N": {"number": 1.659, "median_distance_angstrom": 2.565}, "O": {"number": 4.758, "median_distance_angstrom": 2.477}}, "N": {"Hf": {"number": 2.375, "median_distance_angstrom": 2.112}, "La": {"number": 1.825, "median_distance_angstrom": 2.565}}, "O": {"Hf": {"number": 1.299, "median_distance_angstrom": 2.096}, "La": {"number": 2.574, "median_distance_angstrom": 2.477}}}, "spectrum": {"note": "Near and below the gap it includes the defect states that so fast a quench leaves.", "photon_energy_ev": [2.3, 2.8, 3.3, 3.8, 4.3, 4.8, 5.3, 5.8, 6.3], "epsilon_2": [0.0, 0.0, 0.013, 0.373, 1.489, 2.46, 3.491, 4.091, 4.534]}, "notes_on_the_results": {"remarks": ["HSE06's highest filled and lowest empty levels at Γ, which may be a defect's, lie 3.41, 3.07, 3.64, 3.30 eV apart in the cells. It puts the six levels on each side of the gap 0.80 eV further apart, on average, than r²SCAN does.", "Tauc's line is fitted to the cells' mean r²SCAN spectrum of independent electrons, raised by that much, where α is 30,000 to 200,000 cm⁻¹. α first reaches 10,000 cm⁻¹ at 3.65 eV and 100,000 cm⁻¹ at 4.20 eV.", "The cells' own indices are 2.272, 2.286, 2.271, 2.291, and those cells' mean density is 7.515 g/cm³."]}, "run_times": ["melt and quench on the learned potential PET-MAD-S 1.6 (with VASP's single points, to correct its pressure), 6 runs (99 to 102 atoms): 5,441 to 11,297 s each on 4 vCPUs (AMD EPYC).", "r²SCAN+rVV10 relaxation in VASP, 6 runs (99 to 102 atoms): 1,081 to 3,230 s each on 16 vCPUs (AMD EPYC).", "r²SCAN response to a field in VASP, 4 runs (99 to 102 atoms): 2,163 to 5,743 s each on 16 vCPUs (AMD EPYC).", "r²SCAN+rVV10 force constants in VASP, 4 runs (99 to 102 atoms): 1,312 to 2,074 s each on 16 vCPUs (AMD EPYC, Intel Xeon).", "r²SCAN+rVV10 elastic constants in VASP, 6 runs (99 to 102 atoms): 1,622 to 4,719 s each on 16 vCPUs (AMD EPYC).", "HSE06 levels in VASP, 4 runs (99 to 102 atoms): 442 to 684 s each on 16 vCPUs (AMD EPYC).", "r²SCAN optical spectrum in VASP, 4 runs (99 to 102 atoms): 892 to 1,222 s each on 16 vCPUs (AMD EPYC)."]}